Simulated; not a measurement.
{"formula": "Zr3Ir2Zn", "space_group": "Pmma", "property": "orbital make-up of the electronic states", "method": {"name": "r²SCAN, with Löwdin's projections of the states", "program": "our DFT code", "known_error": "In our tests on 61 crystals, our DFT code and VASP agreed within 0.05 eV on a centre and 1 point on a share nine times in ten, but another choice of orbitals often changes a share by 10 to 60% of itself, and typically moves a centre by 0.1 eV, or by 0.3 for an early metal's d and 0.7 for a metal's p."}, "notes": ["Our DFT code projects the states on free atoms' orbitals, made orthogonal by Löwdin's method, and our own script averages over energy, so counts and shares are approximate.", "A shell's centre is the mean energy of the middle 80% of its filled states, over all its element's atoms, and its marks are the means around their 10% and 90% points. Its count includes its share of the bonds, so a formally empty shell has one too.", "In our tests against measurement (in arXiv:1505.05245 and arXiv:2007.11150), r²SCAN put the d states of Zn and Cd 1.6 to 3.2 eV too high.", "Energies are from the Fermi level, and states are counted down to −12 eV, or −17 for Zr 4d and Zn 3d. A shell may have gaps between its marks, so its centre is a mean and needn't be a level. Weight in a distant band can pull a mark far out, and the centre too.", "Densities of states are of both spins, and are converged to about 5%, except beside narrow peaks and in dips. Those at the Fermi level are averaged over about 0.1 eV, so beside a steep edge they take in its tail.", "The rest of the states lies in shells that aren't named, such as most elements' outer s, or in no orbital, as between the atoms. Most metals' empty p shells aren't projected on, so their neighbours' counts and shares take in part of that weight.", "These states are calculated without spin–orbit coupling, which would split Ir 5d."], "values": {"filled_shells": {"Zr 4d": {"electrons_per_atom": 3.2, "centre_eV": -2.57, "lower_mark_eV": -5.1, "upper_mark_eV": -0.4}, "Ir 5d": {"electrons_per_atom": 7.9, "centre_eV": -3.24, "lower_mark_eV": -4.7, "upper_mark_eV": -1.8}, "Zn 3d": {"electrons_per_atom": 9.9, "centre_eV": -7.36, "lower_mark_eV": -7.5, "upper_mark_eV": -7.2}}, "states_at_the_fermi_level_per_eV_per_atom": 0.39, "mean_states_per_eV_per_atom_in_ranges_from_the_fermi_level": {"−1.5 to 0 eV": 0.63, "−0.3 to 0 eV": 0.59, "0 to 0.3 eV": 0.42, "0 to 1.5 eV": 0.79}, "shares_at_the_fermi_level_percent": {"Zr 4d": 63, "Ir 5d": 16, "the rest": 21}, "states_at_the_fermi_level_per_eV_per_atom_of_its_element": {"Zr 4d": 0.49, "Ir 5d": 0.19, "Zn 3d": 0.008}}, "structure": {"cell": {"a": 14.106, "b": 3.093, "c": 4.967}, "sites": [["Zr", "2e", 0.25, 0, 0.2333], ["Zr", "4i", 0.0747, 0, 0.7838], ["Ir", "4j", 0.0915, 0.5, 0.321], ["Zn", "2f", 0.25, 0.5, 0.7136]], "relaxed_in": "r²SCAN", "starting_structure": "a calculated one, made by putting other elements into a structure from the Materials Project or the Crystallography Open Database and relaxing it with the learned potential PET-OMat"}, "ground_state": {"method": "r²SCAN", "program": "our DFT code", "energy_above_hull_meV_per_atom": 66, "magnetic_order": "none"}, "notes_on_the_results": {"notes": ["Within 1.5 eV of the Fermi level the density of states, per eV and atom and averaged over about 0.1 eV, is highest (1.02) at +1.25 eV. Within 1.5 eV of the Fermi level it is lowest (0.37) at +0.05 eV."]}, "run_times": {"this_property": ["Our DFT code, r²SCAN single point with density of states (12 atoms, 231 k-points, 1,365-point k-mesh for the density of states): 33 s on 16 vCPUs (AMD EPYC)."]}}